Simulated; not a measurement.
{"step": "SiH2I2* → SiHI2* + H*", "face": "HfSi(210)", "about": "Part of a network of reactions for the thermal atomic layer deposition of HfSi on itself. The slab was cut from the crystal at rev-vdW-DF2's lattice (a = 6.878, b = 3.778, c = 5.234 Å), and is 6.0 Å thick, with its lowest 42% of atoms held and Si outermost. In rev-vdW-DF2 it had the lowest surface energy of 39 endings of 9 low-index faces that aren't polar, each in its smallest cell, at chemical potentials midway between those of the film's equilibria with its two neighbouring solids. In rev-vdW-DF2's tests of this slab with Cl, CO and an adatom, a finer k-mesh than the energies' moved an energy of adsorption by up to 0.004 eV (0.2%), a wider cell (where the site was the same) by 0.009 eV (0.5%), and more held layers by 0.07 eV (4.1%), where the percentages are of those energies' mean size.", "method": "Plane-wave PAW DFT in our DFT code. rev-vdW-DF2 made the structures and vibrations, from starts that learned potentials proposed, and r²SCAN+rVV10, optB88-vdW and RPBE are single points on those structures. optB88-vdW is close kin to rev-vdW-DF2, so their agreement shows little, and RPBE has no dispersion, so it binds large fragments too weakly. A star marks what is adsorbed. Each fragment is alone in its cell on a clean face, where a film that grows is crowded and rough. Energies are electronic, with no zero-point energy unless they say so. The slab is Hf24Si24, with its lowest 20 atoms held, in a cell of 1.07 nm² by 22.5 Å, with a dipole correction. Its k-mesh is 2×2 shifted for structures and 3×3 for energies, which are extrapolated from a Gaussian smearing of 0.2 eV. Each energy had a search for lower electronic states. rev-vdW-DF2's also tested for a magnet, and the other methods have spin only where it found one. Wavenumbers are with the slab held still, so by the reduced mass the stretch of a bond to one of its atoms is too low, by up to about half where that atom is much the lighter. Reactants and products are each at their lowest found, and apart, from runs that aren't among those timed here. For a metal complex that any cycle doses, a whole silane, H2, O2, O3 and N2O, that is only among the forms in which it lands from the gas. Free molecules and solids were relaxed in rev-vdW-DF2 too, in cells and meshes of their own, and each method has one cutoff for them and the slab. Atoms count as bonded within 1.22 times the sum of their covalent radii plus 0.1 Å, and hollows of different stacking aren't told apart.", "search": "The learned potential PET-MAD began 18 scans and 40 guesses with the bonds half made, and refined the lowest, which it also tried at 24 other places. Another learned potential climbed from 32 copies of the lowest tops. A second search began from a low pose of SiH2I2* that DFT had relaxed, and DFT also tried pulling that apart. DFT tried 4 of the lowest paths, and a lower one may exist. Moves between sites and conformers are taken to be faster than the step. One calculator jumped between all these structures, which is the likely cause of any warning on its trajectory's energy.", "known_errors": ["Against 15 barriers of small molecules on Ru, Rh, Ir and NiAl, derived from measurements (three are those of functionals that match molecular beams, one of them RPBE), the mean absolute error was 0.41 eV (46% of the mean size) in rev-vdW-DF2, 0.50 (55%) in r²SCAN+rVV10, 0.35 (39%) in optB88-vdW and 0.16 (18%) in RPBE. On average rev-vdW-DF2 put the 7 from the gas 0.56 eV (77%) too low, the 5 splittings on the surface 0.29 eV (31%) too low and the 3 recombinations 0.28 eV (22%) too high. In rev-vdW-DF2, 29 differences between them of over 0.2 eV (0.87 on average) were 58% off, and 86% had the right sign. So rev-vdW-DF2 missed our pass mark (0.2 eV and 25%, with differences under 50% off and 85% right in sign). RPBE met it. Trends between faces are barely tested. No measured case had a halogen, a precursor or a large ligand, or was on Mo or a silicide.", "A random 162 steps were searched again on PET-MAD alone, about three times as hard and from another seed. In rev-vdW-DF2 its top was over 0.1 eV lower (about 14% of a typical barrier) in 24, and that much higher in 11. Only 10 of the lower ones were converged saddles that lead to the products, and those were at most 0.5 eV lower.", "As a test of the program alone, VASP made r²SCAN+rVV10 single points on the same structures for 1099 steps of smaller fragments without spin. Its barriers differed from our DFT code's by a mean 0.004 eV (0.6% of their mean size), and by at most 0.03."], "outcome": "The top is a saddle that was converged on DFT's forces, with a negative curvature along its mode. DFT relaxations from its two sides gave the structures before and after it. Those could stop at 0.05 eV/Å, so either may be a shelf and no true minimum.", "top_above_the_reactants_eV": {"rev-vdW-DF2": 0.51, "r²SCAN+rVV10": 0.46, "optB88-vdW": 0.68, "RPBE": 0.46, "range": "0.22 eV, 42% of their mean size (0.22 eV without RPBE)"}, "top_above_the_free_molecule_eV": {"rev-vdW-DF2": -1.89, "r²SCAN+rVV10": -1.92, "optB88-vdW": -1.8, "RPBE": -0.75, "range": "1.17 eV, 74% of their mean size (0.12 eV without RPBE)", "signs": "agree"}, "reaction_energy_eV": {"rev-vdW-DF2": -0.12, "r²SCAN+rVV10": -0.08, "optB88-vdW": -0.04, "RPBE": 0.0, "range": "0.12 eV, of values near zero (0.08 eV without RPBE)", "signs": "too near zero to tell"}, "rates": {"about": "By transition-state theory, at kT/h over the highest in free energy of the top and the two sides, with no tunnelling, diffusion or count of equivalent paths. Where two fragments meet, a constant is per site, and is to be multiplied by both coverages. The adsorbate's atoms vibrate harmonically on a rigid slab, with imaginary modes and those under 50 cm⁻¹ raised to that, which understates the entropy of what is loosely bound.", "°C": [200, 300, 400], "forward": {"rev-vdW-DF2_zero_point_change_to_the_top_eV": -0.06, "rev-vdW-DF2_prefactor_over_the_top_at_300_°C_per_s": "1.1e+12", "log10_rate_constant_per_s": {"rev-vdW-DF2": [7.3, 8.1, 8.7], "r²SCAN+rVV10": [7.8, 8.6, 9.1], "optB88-vdW": [5.5, 6.6, 7.4], "RPBE": [7.9, 8.6, 9.1], "range": [2.4, 2.0, 1.7], "range_without_RPBE": [2.3, 2.0, 1.7]}}, "backward": {"rev-vdW-DF2_zero_point_change_to_the_top_eV": -0.02, "rev-vdW-DF2_prefactor_over_the_top_at_300_°C_per_s": "4.3e+12", "log10_rate_constant_per_s": {"rev-vdW-DF2": [6.1, 7.3, 8.1], "r²SCAN+rVV10": [7.0, 8.0, 8.7], "optB88-vdW": [5.2, 6.5, 7.4], "RPBE": [7.9, 8.8, 9.4], "range": [2.7, 2.3, 2.0], "range_without_RPBE": [1.8, 1.5, 1.3]}}, "from_the_gas": {"about": "Of an ideal gas that is trapped at every collision, and then either leaves or takes this step, on 15 sites a nm².", "collisions_per_site_and_s_at_10_Pa": [4800.0, 4400.0, 4000.0], "log10_chance_per_collision": {"rev-vdW-DF2": [0.0, 0.0, 0.0], "r²SCAN+rVV10": [0.0, 0.0, 0.0], "optB88-vdW": [0.0, 0.0, 0.0], "RPBE": [0.0, 0.0, 0.0], "range": [0.0, 0.0, 0.0], "range_without_RPBE": [0.0, 0.0, 0.0]}}}, "in_rev-vdW-DF2": {"apart": {"SiH2I2*": "I to 1 Hf (×2); Si to 1 Hf", "H*": "H to 2 Hf", "SiHI2*": "I to 1 Hf (×2); Si to 1 Hf and 1 Si; H to 1 Hf"}, "along_the_path": {"before": {"eV_against_the_top_on_the_structures_mesh": -0.18, "parting_Si2–H4_Å": 1.63, "bonded": "I to 1 Hf; Si to 2 Hf and 1 Si; H to 1 Hf (×2)"}, "top": {"eV_against_the_top_on_the_structures_mesh": 0.0, "parting_Si2–H4_Å": 2.03, "bonded": "I to 1 Hf; Si to 2 Hf and 1 Si; H to 1 Hf (×2)"}, "after": {"eV_against_the_top_on_the_structures_mesh": -0.05, "parting_Si2–H4_Å": 2.52, "bonded": "I to 1 Hf; Si to 2 Hf and 1 Si; H to 1 Hf; H to 1 Hf and 1 Si"}}, "at_the_top": {"bonds_to_the_slab_Å": {"I1–Hf(s)": [3.0], "Si2–Hf(s)": [2.71, 2.74], "Si2–Si(s)": [2.91], "H3–Hf(s)": [2.03], "H4–Hf(s)": [2.01]}, "own_bonds_Å": {"I1–Si2": 2.71, "Si2–H3": 1.6, "Si2–I5": 2.5}, "bader_charge_e": -0.98, "bader_charges_e": {"I1": -0.45, "Si2": 0.94, "H3": -0.64, "H4": -0.39, "I5": -0.45}, "work_function_eV": {"clean": 4.4, "with_it": 4.76}, "d_band_centre_of_the_bonded_atoms_when_clean_eV": 1.4, "largest_move_of_a_slab_atom_Å": 0.24, "wavenumbers_cm-1": "571i 26 34 46 70 89 99 205 241 359 584 680 1228 1245 1514", "structure_Å": "I1 0.00 0.00 2.42; Si2 2.17 -1.37 1.52; H3 2.81 0.07 1.20; H4 0.88 -2.89 1.15; I5 3.34 -1.80 3.69; Hf(s) -0.23 1.27 -0.29; Hf(s) 2.81 -0.09 -0.82; Hf(s) 2.13 -3.31 -0.37; Si(s) 4.52 -2.12 -0.02"}}, "doubts": ["Some of these results are doubtful; see the notes after them."], "notes_on_the_results": {"doubts": ["On PET-MAD the molecule broke as it landed in 76 of 112 tries, so it probably also has a faster way to split than this one."]}, "run_times": ["a search for a fragment's poses with the learned potential PET-MAD (53 atoms): 551 s on 16 vCPUs (AMD EPYC).", "a search for a step's saddles with the learned potential PET-MAD, 2 runs (53 atoms): 990 to 1,232 s each on 16 vCPUs (AMD EPYC, Intel Xeon).", "rev-vdW-DF2 search for a saddle and its ends in our DFT code, with the learned potential PET-MAD choosing the steps, 4 runs (53 atoms): 347 to 1,769 s each on 16 vCPUs (AMD EPYC, Intel Xeon).", "rev-vdW-DF2 relaxation of a slab in our DFT code (48 atoms): 69 s on 16 vCPUs (Intel Xeon).", "rev-vdW-DF2 single point on a slab in our DFT code, with a search for lower electronic states, 3 runs (48 to 53 atoms): 25 to 336 s each on 16 vCPUs (Intel Xeon).", "r²SCAN+rVV10 single point on a slab in our DFT code, with a search for lower electronic states, 2 runs (48 to 53 atoms): 90 to 462 s each on 16 vCPUs (AMD EPYC, Intel Xeon).", "optB88-vdW single point on a slab in our DFT code, with a search for lower electronic states, 2 runs (48 to 53 atoms): 50 to 65 s each on 16 vCPUs (AMD EPYC, Intel Xeon).", "RPBE single point on a slab in our DFT code, with a search for lower electronic states, 2 runs (48 to 53 atoms): 24 to 54 s each on 16 vCPUs (AMD EPYC).", "searches for saddles and their ends with a learned potential, and not DFT (53 atoms): 23 s on one shared H100.", "rev-vdW-DF2 force constants of an adsorbate by finite differences in our DFT code (53 atoms): 397 s on 16 vCPUs (Intel Xeon)."]}